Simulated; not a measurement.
{"formula": "Bi2O3", "space_group": "P1", "property": "electric field gradients and quadrupole couplings", "method": {"name": "r²SCAN", "program": "dft", "known_error": "In our tests on 74 crystals, 83 quadrupole couplings of various elements lay typically 10% from the measured ones, and within 25% four times in five, though small ones can be far off."}, "notes": ["The gradients are for atoms at rest. Vzz is the tensor's principal value of largest size. A coupling is the size of eQVzz/h, for the isotope's tabulated quadrupole moment Q (Stone, IAEA, INDC(NDS)-0833, 2021, and for Bi arXiv:2503.19488). A site's number counts its element's sites in the structure's order. The gradients are calculated with harder PAW data than usual, which can change the gradients at elements other than Bi by about a tenth.", "Spin–orbit coupling is left out, which can move the gradients at and beside Bi. In our tests it moved some heavy elements' by next to nothing, and Bi's in Bi₂Se₃ by over half.", "The remaining notes are on the crystal's structure and ground state.", "With spin–orbit coupling a gap in r²SCAN is usually too narrow, so it needn't be nearer the real one than the gap without."], "caution": "Some of these results are doubtful; see the notes after them.", "structure": {"cell": {"a": 7.165, "b": 7.525, "c": 7.551, "alpha": 65.29, "beta": 89.68, "gamma": 71.59}, "sites": [["Bi", "1a", 0, 0, 0], ["Bi", "1a", -0.0019, 0.0253, 0.4974], ["Bi", "1a", 0.0115, 0.4973, 0.0149], ["Bi", "1a", 0.4852, 0.071, 0.212], ["Bi", "1a", 0.4893, 0.5371, 0.2527], ["Bi", "1a", 0.508, 0.9629, 0.7913], ["Bi", "1a", 0.5071, 0.5053, 0.7487], ["Bi", "1a", 0.9965, 0.5371, 0.5259], ["O", "1a", 0.0101, 0.8626, 0.3144], ["O", "1a", 0.1405, 0.1905, 0.2673], ["O", "1a", 0.315, 0.8305, 0.6729], ["O", "1a", 0.3257, 0.4241, 0.593], ["O", "1a", 0.3335, 0.9748, 0.0143], ["O", "1a", 0.3386, 0.3949, 0.0014], ["O", "1a", 0.6512, 0.6066, 0.4304], ["O", "1a", 0.6522, 0.6433, 0.0012], ["O", "1a", 0.6726, 0.0823, 0.9727], ["O", "1a", 0.6757, 0.227, 0.3258], ["O", "1a", 0.9298, 0.7175, 0.6805], ["O", "1a", 0.9528, 0.3237, 0.8712]], "relaxed_in": "r²SCAN", "starting_structure": "a calculated one from the Alexandria database"}, "values": {"sites": {"Bi1": {"Vzz_1e21_V_per_m2": -29.2, "asymmetry": 0.45, "Vzz_axis": "at 44° to its shortest bond (to O)", "isotope": "209Bi", "quadrupole_coupling_size_MHz": 298, "highest_NQR_line_MHz": 48.8}, "Bi2": {"Vzz_1e21_V_per_m2": -36.6, "asymmetry": 0.33, "Vzz_axis": "at 46° to its shortest bond (to O)", "isotope": "209Bi", "quadrupole_coupling_size_MHz": 374, "highest_NQR_line_MHz": 61.8}, "Bi3": {"Vzz_1e21_V_per_m2": -40.3, "asymmetry": 0.65, "Vzz_axis": "at 26° to its shortest bond (to O)", "isotope": "209Bi", "quadrupole_coupling_size_MHz": 412, "highest_NQR_line_MHz": 66.2}, "Bi4": {"Vzz_1e21_V_per_m2": -41.5, "asymmetry": 0.26, "Vzz_axis": "at 29° to its shortest bond (to O)", "isotope": "209Bi", "quadrupole_coupling_size_MHz": 423, "highest_NQR_line_MHz": 70.1}, "Bi5": {"Vzz_1e21_V_per_m2": -49.3, "asymmetry": 0.7, "Vzz_axis": "at 46° to its shortest bond (to O)", "isotope": "209Bi", "quadrupole_coupling_size_MHz": 503, "highest_NQR_line_MHz": 80.5}, "Bi6": {"Vzz_1e21_V_per_m2": -56.4, "asymmetry": 0.27, "Vzz_axis": "at 33° to its shortest bond (to O)", "isotope": "209Bi", "quadrupole_coupling_size_MHz": 575, "highest_NQR_line_MHz": 95.3}, "Bi7": {"Vzz_1e21_V_per_m2": -33.7, "asymmetry": 0.46, "Vzz_axis": "at 25° to its shortest bond (to O)", "isotope": "209Bi", "quadrupole_coupling_size_MHz": 344, "highest_NQR_line_MHz": 56.3}, "Bi8": {"Vzz_1e21_V_per_m2": -61.3, "asymmetry": 0.87, "Vzz_axis": "towards a neighbouring O", "isotope": "209Bi", "quadrupole_coupling_size_MHz": 625, "highest_NQR_line_MHz": 97.5}, "O1": {"Vzz_1e21_V_per_m2": -9.65, "asymmetry": 0.46, "isotope": "17O", "quadrupole_coupling_size_MHz": 5.97, "highest_NQR_line_MHz": 1.72}, "O2": {"Vzz_1e21_V_per_m2": -6.17, "asymmetry": 0.49, "isotope": "17O", "quadrupole_coupling_size_MHz": 3.82, "highest_NQR_line_MHz": 1.1}, "O3": {"Vzz_1e21_V_per_m2": -6.95, "asymmetry": 0.26, "isotope": "17O", "quadrupole_coupling_size_MHz": 4.3, "highest_NQR_line_MHz": 1.27}, "O4": {"Vzz_1e21_V_per_m2": 5.22, "asymmetry": 0.74, "isotope": "17O", "quadrupole_coupling_size_MHz": 3.23, "highest_NQR_line_MHz": 0.894}, "O5": {"Vzz_1e21_V_per_m2": -6.93, "asymmetry": 0.92, "isotope": "17O", "quadrupole_coupling_size_MHz": 4.29, "highest_NQR_line_MHz": 1.15}, "O6": {"Vzz_1e21_V_per_m2": -6.43, "asymmetry": 0.41, "isotope": "17O", "quadrupole_coupling_size_MHz": 3.98, "highest_NQR_line_MHz": 1.16}, "O7": {"Vzz_1e21_V_per_m2": 6.8, "asymmetry": 0.22, "isotope": "17O", "quadrupole_coupling_size_MHz": 4.21, "highest_NQR_line_MHz": 1.25}, "O8": {"Vzz_1e21_V_per_m2": -6.36, "asymmetry": 0.87, "isotope": "17O", "quadrupole_coupling_size_MHz": 3.94, "highest_NQR_line_MHz": 1.06}, "O9": {"Vzz_1e21_V_per_m2": -4.6, "asymmetry": 0.69, "isotope": "17O", "quadrupole_coupling_size_MHz": 2.85, "highest_NQR_line_MHz": 0.793}, "O10": {"Vzz_1e21_V_per_m2": 6.47, "asymmetry": 0.97, "isotope": "17O", "quadrupole_coupling_size_MHz": 4.01, "highest_NQR_line_MHz": 1.06}, "O11": {"Vzz_1e21_V_per_m2": -6.37, "asymmetry": 0.91, "isotope": "17O", "quadrupole_coupling_size_MHz": 3.94, "highest_NQR_line_MHz": 1.06}, "O12": {"Vzz_1e21_V_per_m2": -9.54, "asymmetry": 0.64, "isotope": "17O", "quadrupole_coupling_size_MHz": 5.9, "highest_NQR_line_MHz": 1.66}}}, "ground_state": {"method": "r²SCAN", "program": "dft", "energy_above_hull_meV_per_atom": 51, "magnetic_order": "none"}, "notes_on_the_results": {"notes": ["By Löwdin's projections, Bi5's p orbital along the axis of Vzz holds 0.72 electrons, and the two across it 0.55 each on average; Bi6's p orbital along the axis of Vzz holds 0.69 electrons, and the two across it 0.53 each on average; Bi8's p orbital along the axis of Vzz holds 0.68 electrons, and the two across it 0.54 each on average. These counts move charge from anions to cations, so they compare only between sites with like neighbours, and to about 0.03 electron. In our tests an imbalance of under 0.2 electron followed the gradient poorly.", "Where the asymmetry is near 1, Vzz's sign and axis say little.", "The remaining notes are on the crystal's structure and ground state.", "The crystal lies 51 meV per atom above another structure of this formula, a measured one (COD 1526458) in space group P2_1/c.", "Without spin–orbit coupling, a wide gap in r²SCAN of an oxide of Bi is typically within about 10% of the measured edge of absorption."]}, "run_times": {"this_property": ["r²SCAN single point with electric field gradients (20 atoms, 120 k-points, 800 eV cutoff): 64 s on 16 vCPUs (AMD EPYC).", "r²SCAN single point (20 atoms, 120 k-points): 29 s on 16 vCPUs (AMD EPYC).", "Together these used 25 vCPU-minutes."]}}